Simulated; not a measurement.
{"formula": "Li3TlTiS4", "space_group": "P-43m", "property": "electric field gradients and quadrupole couplings", "method": {"name": "r²SCAN+rVV10", "program": "dft", "known_error": "In our tests on 74 crystals, 83 quadrupole couplings of various elements lay typically 10% from the measured ones, and within 25% four times in five, though small ones can be far off."}, "notes": ["The gradients are for atoms at rest. Vzz is the tensor's principal value of largest size. A coupling is the size of eQVzz/h, for the isotope's tabulated quadrupole moment Q (Stone, IAEA, INDC(NDS)-0833, 2021).", "Spin–orbit coupling is left out, which can move the gradients at and beside Tl. In our tests it moved some heavy elements' by next to nothing, and Bi's in Bi₂Se₃ by over half.", "The remaining notes are on the crystal's structure and ground state.", "The gap in r²SCAN+rVV10 is typically 20 to 30% too narrow, by our tests."], "values": {"sites": {"Li": {"Vzz_1e21_V_per_m2": -0.063, "asymmetry": 0.0, "Vzz_axis": "along ⟨100⟩", "isotope": "7Li", "quadrupole_coupling_size_MHz": 0.061, "highest_NQR_line_MHz": 0.03}, "Tl": {"Vzz_1e21_V_per_m2": 0.0}, "Ti": {"Vzz_1e21_V_per_m2": 0.0}, "S": {"Vzz_1e21_V_per_m2": -0.1, "asymmetry": 0.0, "isotope": "33S", "quadrupole_coupling_size_MHz": 0.167, "highest_NQR_line_MHz": 0.084}}}, "structure": {"cell": {"a": 6.075}, "sites": [["Li", "3c", 0, 0.5, 0.5], ["Tl", "1a", 0, 0, 0], ["Ti", "1b", 0.5, 0.5, 0.5], ["S", "4e", 0.2869, 0.2869, 0.2869]], "relaxed_in": "r²SCAN+rVV10", "starting_structure": "a calculated one, made by putting other elements into a structure from the Materials Project or the Crystallography Open Database and relaxing it with the learned potential PET-OMat"}, "ground_state": {"method": "r²SCAN+rVV10", "program": "dft", "energy_above_hull_meV_per_atom": 75, "magnetic_order": "none"}, "notes_on_the_results": {"notes": ["Among the atoms of Li, Vzz lies along 3 different directions."]}, "run_times": {"this_property": ["r²SCAN+rVV10 single point with electric field gradients (9 atoms, 256 k-points): 21 s on 4 vCPUs (Intel Xeon)."]}}